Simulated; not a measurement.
{"formula": "Ba3Mg2Sn9", "space_group": "Immm", "property": "orbital make-up of the electronic states", "method": {"name": "r²SCAN, with Löwdin's projections of the states", "program": "our DFT code", "known_error": "In our tests on 61 crystals, our DFT code and VASP agreed within 0.05 eV on a centre and 1 point on a share nine times in ten, but another choice of orbitals often changes a share by 10 to 60% of itself, and typically moves a centre by 0.1 eV, or by 0.3 for an early metal's d and 0.7 for a metal's p."}, "notes": ["Our DFT code projects the states on free atoms' orbitals, made orthogonal by Löwdin's method, and our own script averages over energy, so counts and shares are approximate.", "A shell's centre is the mean energy of the middle 80% of its filled states, over all its element's atoms, and its marks are the means around their 10% and 90% points. Its count includes its share of the bonds, so a formally empty shell has one too.", "Energies are from the Fermi level, and states are counted down to −17 eV. A shell may have gaps between its marks, so its centre is a mean and needn't be a level. Weight in a distant band can pull a mark far out, and the centre too.", "Densities of states are of both spins, and are converged to about 5%, except beside narrow peaks and in dips. Those at the Fermi level are averaged over about 0.1 eV, so beside a steep edge they take in its tail.", "The rest of the states lies in shells that aren't named, such as most elements' outer s, or in no orbital, as between the atoms. Most metals' empty p shells aren't projected on, so their neighbours' counts and shares take in part of that weight.", "The empty d shell of Ba is projected on for the shares, and not for the counts.", "The d shell of Ba is wide enough to take in part of the neighbours' states, so its weight at the Fermi level can be too high.", "These states are calculated without spin–orbit coupling, which would split Ba 5p and Sn 5p.", "The remaining notes are on the crystal's structure and ground state.", "r²SCAN puts grey tin, the reference for Sn, about 0.1 eV per atom too far below white tin, the metal (against the real difference in Mehl et al., arXiv:2010.07168). So a metal's formation energy can be about 0.1 eV too high for each Sn atom, as our fit to measured intermetallics also finds, with a wide scatter. That changes its energy above the hull only where elemental Sn is a competing phase."], "caution": "The crystal's structure or ground state is in some doubt; see the notes after the results.", "structure": {"cell": {"a": 4.634, "b": 12.085, "c": 15.717}, "sites": [["Ba", "2a", 0, 0, 0], ["Ba", "4i", 0, 0, 0.2765], ["Mg", "4h", 0, 0.1588, 0.5], ["Sn", "2d", 0.5, 0, 0.5], ["Sn", "8l", 0, 0.3073, 0.1545], ["Sn", "8l", 0, 0.3389, 0.3659]], "relaxed_in": "r²SCAN", "starting_structure": "a calculated one from the Alexandria database"}, "values": {"filled_shells": {"Ba 5p": {"electrons_per_atom": 6.0, "centre_eV": -14.52, "lower_mark_eV": -14.7, "upper_mark_eV": -14.3}, "Sn 5s": {"electrons_per_atom": 1.6, "centre_eV": -7.31, "lower_mark_eV": -9.6, "upper_mark_eV": -2.9}, "Sn 5p": {"electrons_per_atom": 3.0, "centre_eV": -2.79, "lower_mark_eV": -7.0, "upper_mark_eV": -0.8}}, "states_at_the_fermi_level_per_eV_per_atom": 0.33, "mean_states_per_eV_per_atom_in_ranges_from_the_fermi_level": {"−1.5 to 0 eV": 0.37, "−0.3 to 0 eV": 0.31, "0 to 0.3 eV": 0.41, "0 to 1.5 eV": 0.6}, "shares_at_the_fermi_level_percent": {"Sn 5p": 61, "Ba 5d": 19, "Sn 5s": 10, "the rest": 10}, "states_at_the_fermi_level_per_eV_per_atom_of_its_element": {"Ba 5d": 0.3, "Sn 5s": 0.05, "Sn 5p": 0.32}}, "ground_state": {"method": "r²SCAN", "program": "our DFT code", "energy_above_hull_meV_per_atom": 103, "magnetic_order": "none"}, "notes_on_the_results": {"notes": ["Within 1.5 eV of the Fermi level the density of states, per eV and atom and averaged over about 0.1 eV, is highest (0.91) at +1.35 eV. Within 1.5 eV of the Fermi level it is lowest (0.29) at −0.55 eV.", "The remaining notes are on the crystal's structure and ground state.", "The crystal's relaxation moved far from the starting structure."]}, "run_times": {"this_property": ["Our DFT code, r²SCAN single point with density of states, 2 runs (14 atoms, 8×8×8 k-mesh, 15×15×15 k-mesh for the density of states): 3.7 to 3.8 min each on 16 vCPUs (Intel Xeon).", "Of these, the runs added for the analysis of the shells (methods run: r²SCAN) used 59 vCPU-minutes.", "Of these, the runs added for the analysis of the Fermi level (methods run: r²SCAN) used 60 vCPU-minutes.", "A calculation may also rest on runs that weren't added for it."]}}